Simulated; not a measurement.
{"material": "Ir(001) on Pd₂Si(11−21) (Fe₂P structure)", "family": "metal films on silicides and a germanide", "design": {"metal": "Ir(001)", "substrate": "Pd2Si(11-21)"}, "interface": "Ir(001) on Pd₂Si(11−21) (Fe₂P structure)", "metal_structure": "fcc", "model": "A clean film on a clean face, at 0 K. It is strained to a common cell with at least six of its atoms to a layer, and never to a smaller one or a multiple of that, even where the two lattices match, so it usually meets the face at many different sites. The work of adhesion is the work to part them, or twice the metal's surface energy if that is less. The contact angle follows from it by the Young–Dupré equation.", "method": "r²SCAN+rVV10 with PAW at 450 eV, in the DFT code. The learned potential PET-MAD searched for the face's reconstruction and the film's placing, and DFT relaxed the lowest that it found, with the ceramic's lower half held and the film's outer layers rigid. There is no dipole correction. Each material's crystal and surface energy, and an insulator's band edges, were calculated once beforehand, and aren't among this design's timed runs.", "check_against_measurements": {"summary": "No measurement of wetting was found for these crystals, so the values are unchecked. On insulating oxides and halides, the same method's changes were 0.73 J/m² off, against 0.84 for predicting none.", "properties": {}}, "warnings": ["To fit the cell, the film is strained by over 7% in one direction, far more than a thick film would hold. The work to part is that strained film's, while the metal's surface energy, which sets the contact angle and caps the work of adhesion, is the unstrained one."], "work_of_adhesion_J_per_m2": 4.28, "work_to_part_J_per_m2": 4.28, "work_to_part_before_sides_relax_J_per_m2": 4.93, "work_to_part_by_PET_MAD_J_per_m2": 3.51, "given_back_as_sides_relax_J_per_m2": {"film": 0.21, "ceramic": 0.44}, "contact_angle_degrees": 78, "metal_surface_energy_J_per_m2": 3.55, "ceramic_surface_energy_mean_of_both_faces_J_per_m2": 1.76, "first_layer_above_highest_ceramic_atom_angstrom": 1.5, "first_layer_to_nearest_ceramic_atom": {"Ir–Si": {"least_angstrom": 2.29, "mean_angstrom": 2.58, "film_atoms": 14, "film_atoms_near_the_least": 12, "near_means_within_angstrom": 0.35}, "Ir–Pd": {"least_angstrom": 2.55, "mean_angstrom": 2.74, "film_atoms": 14, "film_atoms_near_the_least": 13, "near_means_within_angstrom": 0.35}}, "in_the_top_angstrom_of_a_cell_of_the_bare_face": "3 Si and 6 Pd", "area_angstrom2": 106.2, "film_principal_strains": [0.0825, -0.0464], "angle_as_laid_between_film_shortest_in_plane_bond_and_face_shortest_repeat_degrees": 33.4, "k_mesh": [4, 2, 1], "crystals": ["Pd₂Si is indexed in P-62m, with a = 6.460 Å, c = 3.479 Å, as DFT relaxed it. It started from the Crystallography Open Database's entry 9017376, which PET-MAD relaxed first."], "structure_relaxed_by_PET_MAD": {"cell_angstrom": [[-1.195, 7.239, 0.0], [-14.675, 0.0, 0.0], [0.0, 0.0, 26.78]], "elements": ["Si", "Si", "Pd", "Pd", "Pd", "Pd", "Pd", "Pd", "Pd", "Pd", "Pd", "Pd", "Pd", "Pd", "Si", "Si", "Si", "Si", "Si", "Si", "Pd", "Pd", "Pd", "Pd", "Pd", "Pd", "Pd", "Pd", "Pd", "Pd", "Pd", "Pd", "Si", "Si", "Si", "Si", "Si", "Si", "Pd", "Pd", "Pd", "Pd", "Pd", "Pd", "Pd", "Pd", "Pd", "Pd", "Pd", "Pd", "Si", "Si", "Si", "Si", "Si", "Si", "Pd", "Pd", "Pd", "Pd", "Pd", "Pd", "Pd", "Pd", "Pd", "Pd", "Pd", "Pd", "Si", "Si", "Si", "Si", "Ir", "Ir", "Ir", "Ir", "Ir", "Ir", "Ir", "Ir", "Ir", "Ir", "Ir", "Ir", "Ir", "Ir", "Ir", "Ir", "Ir", "Ir", "Ir", "Ir", "Ir", "Ir", "Ir", "Ir", "Ir", "Ir", "Ir", "Ir", "Ir", "Ir", "Ir", "Ir", "Ir", "Ir", "Ir", "Ir", "Ir", "Ir", "Ir", "Ir", "Ir", "Ir", "Ir", "Ir", "Ir", "Ir", "Ir", "Ir", "Ir", "Ir", "Ir", "Ir", "Ir", "Ir", "Ir", "Ir"], "positions_angstrom": [[-2.716, 5.429, 5.525], [-10.053, 5.429, 5.525], [-1.208, 7.215, 5.5], [-8.545, 7.215, 5.5], [-5.595, 2.074, 5.972], [-12.932, 2.074, 5.972], [-5.034, 4.941, 5.963], [-12.371, 4.941, 5.963], [-2.824, 3.063, 5.966], [-10.161, 3.063, 5.966], [-2.591, 0.247, 6.527], [-9.928, 0.247, 6.527], [-7.85, 4.726, 6.533], [-15.187, 4.726, 6.533], [-0.731, 2.037, 6.469], [-8.068, 2.037, 6.469], [-6.381, 6.849, 6.421], [-13.719, 6.849, 6.421], [-4.485, 3.353, 7.716], [-11.822, 3.353, 7.716], [-2.925, 5.198, 7.933], [-10.262, 5.198, 7.933], [-7.305, 0.107, 8.315], [-14.642, 0.107, 8.315], [-6.812, 2.895, 8.343], [-14.149, 2.895, 8.343], [-4.584, 0.98, 8.31], [-11.921, 0.98, 8.31], [-2.254, 2.586, 8.727], [-9.591, 2.586, 8.727], [-5.613, 5.437, 8.727], [-12.95, 5.437, 8.727], [-3.669, 7.206, 8.978], [-11.006, 7.206, 8.978], [-0.825, 4.793, 8.978], [-8.162, 4.793, 8.978], [-6.163, 1.431, 10.18], [-13.493, 1.344, 10.121], [-4.547, 3.255, 10.207], [-11.904, 3.224, 10.175], [-2.765, 5.313, 10.915], [-10.198, 5.418, 10.819], [-1.148, 0.884, 10.69], [-8.475, 0.972, 10.687], [-7.511, 6.314, 10.629], [-14.804, 6.203, 10.708], [-7.26, 3.559, 11.136], [-14.605, 3.427, 11.173], [-3.96, 0.542, 11.117], [-11.22, 0.467, 11.05], [-5.284, 5.29, 11.283], [-12.667, 5.199, 11.365], [-2.39, 2.875, 11.322], [-9.766, 2.986, 11.298], [-1.679, 6.509, 13.251], [-9.165, 6.719, 12.861], [-6.472, 1.335, 12.645], [-13.598, 1.112, 12.487], [-4.321, 3.018, 13.004], [-11.78, 3.307, 12.928], [-4.092, 5.78, 13.397], [-11.417, 6.14, 13.271], [-1.732, 4.015, 13.391], [-9.09, 4.327, 13.234], [-6.843, 5.898, 13.129], [-14.096, 5.581, 13.296], [-2.024, 1.202, 13.211], [-9.325, 1.559, 13.176], [-6.582, 3.557, 13.822], [-14.339, 2.68, 14.062], [-4.371, 0.662, 13.642], [-11.655, 0.898, 13.991], [-25.777, 8.466, 15.67], [-28.167, 9.98, 15.516], [-21.587, 8.976, 15.369], [-23.977, 10.458, 15.554], [-26.371, 11.973, 15.554], [-27.441, 6.325, 15.628], [-15.095, 7.745, 15.124], [-17.413, 9.465, 15.61], [-19.757, 11.014, 15.577], [-22.092, 12.539, 15.603], [-23.432, 6.848, 15.306], [-15.734, 11.59, 15.665], [-18.117, 13.111, 15.554], [-19.217, 7.422, 15.642], [-25.355, 6.595, 17.405], [-27.73, 8.186, 17.478], [-21.275, 7.158, 17.449], [-23.568, 8.644, 17.392], [-25.978, 10.255, 17.504], [-28.297, 11.761, 17.489], [-14.885, 6.201, 17.45], [-17.2, 7.657, 17.479], [-19.538, 9.225, 17.474], [-21.849, 10.729, 17.44], [-24.236, 12.334, 17.368], [-15.393, 9.672, 17.43], [-17.769, 11.28, 17.448], [-20.121, 12.799, 17.465], [-25.692, 8.429, 19.363], [-28.044, 9.98, 19.363], [-21.585, 8.946, 19.363], [-23.937, 10.497, 19.363], [-26.29, 12.048, 19.363], [-27.447, 6.36, 19.363], [-15.125, 7.912, 19.363], [-17.477, 9.463, 19.363], [-19.83, 11.014, 19.363], [-22.182, 12.566, 19.363], [-23.34, 6.878, 19.363], [-15.722, 11.531, 19.363], [-18.075, 13.083, 19.363], [-19.232, 7.395, 19.363], [-25.394, 6.619, 21.28], [-27.746, 8.17, 21.28], [-21.286, 7.136, 21.28], [-23.638, 8.687, 21.28], [-25.991, 10.239, 21.28], [-28.343, 11.79, 21.28], [-14.826, 6.102, 21.28], [-17.179, 7.653, 21.28], [-19.531, 9.204, 21.28], [-21.883, 10.756, 21.28], [-24.236, 12.307, 21.28], [-15.424, 9.722, 21.28], [-17.776, 11.273, 21.28], [-20.128, 12.824, 21.28]]}, "structure_relaxed_by_DFT": {"cell_angstrom": [[-1.195, 7.239, 0.0], [-14.675, 0.0, 0.0], [0.0, 0.0, 26.78]], "elements": ["Si", "Si", "Pd", "Pd", "Pd", "Pd", "Pd", "Pd", "Pd", "Pd", "Pd", "Pd", "Pd", "Pd", "Si", "Si", "Si", "Si", "Si", "Si", "Pd", "Pd", "Pd", "Pd", "Pd", "Pd", "Pd", "Pd", "Pd", "Pd", "Pd", "Pd", "Si", "Si", "Si", "Si", "Si", "Si", "Pd", "Pd", "Pd", "Pd", "Pd", "Pd", "Pd", "Pd", "Pd", "Pd", "Pd", "Pd", "Si", "Si", "Si", "Si", "Si", "Si", "Pd", "Pd", "Pd", "Pd", "Pd", "Pd", "Pd", "Pd", "Pd", "Pd", "Pd", "Pd", "Si", "Si", "Si", "Si", "Ir", "Ir", "Ir", "Ir", "Ir", "Ir", "Ir", "Ir", "Ir", "Ir", "Ir", "Ir", "Ir", "Ir", "Ir", "Ir", "Ir", "Ir", "Ir", "Ir", "Ir", "Ir", "Ir", "Ir", "Ir", "Ir", "Ir", "Ir", "Ir", "Ir", "Ir", "Ir", "Ir", "Ir", "Ir", "Ir", "Ir", "Ir", "Ir", "Ir", "Ir", "Ir", "Ir", "Ir", "Ir", "Ir", "Ir", "Ir", "Ir", "Ir", "Ir", "Ir", "Ir", "Ir", "Ir", "Ir"], "positions_angstrom": [[-2.716, 5.429, 5.525], [-10.053, 5.429, 5.525], [-1.208, 7.215, 5.5], [-8.545, 7.215, 5.5], [-5.595, 2.074, 5.972], [-12.932, 2.074, 5.972], [-5.034, 4.941, 5.963], [-12.371, 4.941, 5.963], [-2.824, 3.063, 5.966], [-10.161, 3.063, 5.966], [-2.591, 0.247, 6.527], [-9.928, 0.247, 6.527], [-7.85, 4.726, 6.533], [-15.187, 4.726, 6.533], [-0.731, 2.037, 6.469], [-8.068, 2.037, 6.469], [-6.381, 6.849, 6.421], [-13.719, 6.849, 6.421], [-4.485, 3.353, 7.716], [-11.822, 3.353, 7.716], [-2.925, 5.198, 7.933], [-10.262, 5.198, 7.933], [-7.305, 0.107, 8.315], [-14.642, 0.107, 8.315], [-6.812, 2.895, 8.343], [-14.149, 2.895, 8.343], [-4.584, 0.98, 8.31], [-11.921, 0.98, 8.31], [-2.254, 2.586, 8.727], [-9.591, 2.586, 8.727], [-5.613, 5.437, 8.727], [-12.95, 5.437, 8.727], [-3.669, 7.206, 8.978], [-11.006, 7.206, 8.978], [-0.825, 4.793, 8.978], [-8.162, 4.793, 8.978], [-6.164, 1.426, 10.164], [-13.474, 1.341, 10.139], [-4.547, 3.248, 10.193], [-11.899, 3.234, 10.159], [-2.767, 5.311, 10.94], [-10.209, 5.424, 10.8], [-1.123, 0.878, 10.675], [-8.482, 0.966, 10.683], [-7.516, 6.312, 10.614], [-14.809, 6.183, 10.706], [-7.262, 3.543, 11.125], [-14.537, 3.405, 11.255], [-3.939, 0.503, 11.079], [-11.242, 0.482, 11.051], [-5.314, 5.264, 11.238], [-12.664, 5.21, 11.357], [-2.368, 2.854, 11.267], [-9.767, 2.962, 11.279], [-1.731, 6.432, 13.027], [-9.156, 6.715, 12.758], [-6.416, 1.313, 12.6], [-13.627, 1.063, 12.532], [-4.264, 2.964, 12.959], [-11.702, 3.285, 12.887], [-4.129, 5.744, 13.359], [-11.414, 6.184, 13.228], [-1.728, 3.992, 13.335], [-9.092, 4.35, 13.18], [-6.858, 5.864, 13.091], [-14.122, 5.654, 13.292], [-1.985, 1.151, 13.182], [-9.159, 1.594, 13.197], [-6.531, 3.53, 13.762], [-14.354, 2.725, 13.975], [-4.346, 0.612, 13.562], [-11.639, 0.915, 13.925], [-25.792, 8.476, 15.603], [-28.144, 10.054, 15.454], [-21.531, 8.966, 15.337], [-23.952, 10.459, 15.473], [-26.334, 11.993, 15.48], [-27.432, 6.322, 15.568], [-15.025, 7.871, 15.262], [-17.428, 9.496, 15.55], [-19.785, 11.06, 15.501], [-22.094, 12.561, 15.542], [-23.43, 6.902, 15.231], [-15.723, 11.603, 15.601], [-18.056, 13.169, 15.416], [-19.204, 7.439, 15.578], [-25.341, 6.612, 17.31], [-27.806, 8.196, 17.362], [-21.299, 7.167, 17.355], [-23.586, 8.664, 17.314], [-26.017, 10.27, 17.405], [-28.29, 11.784, 17.408], [-14.93, 6.194, 17.369], [-17.202, 7.672, 17.376], [-19.578, 9.249, 17.363], [-21.884, 10.75, 17.354], [-24.248, 12.353, 17.251], [-15.41, 9.691, 17.34], [-17.818, 11.322, 17.33], [-20.122, 12.823, 17.376], [-25.702, 8.447, 19.259], [-28.054, 9.998, 19.259], [-21.594, 8.964, 19.259], [-23.946, 10.515, 19.259], [-26.299, 12.066, 19.259], [-27.457, 6.378, 19.259], [-15.134, 7.93, 19.259], [-17.487, 9.481, 19.259], [-19.839, 11.032, 19.259], [-22.192, 12.584, 19.259], [-23.349, 6.896, 19.259], [-15.732, 11.549, 19.259], [-18.084, 13.101, 19.259], [-19.242, 7.413, 19.259], [-25.403, 6.637, 21.176], [-27.755, 8.188, 21.176], [-21.295, 7.154, 21.176], [-23.648, 8.705, 21.176], [-26.0, 10.257, 21.176], [-28.353, 11.808, 21.176], [-14.836, 6.12, 21.176], [-17.188, 7.671, 21.176], [-19.54, 9.222, 21.176], [-21.893, 10.774, 21.176], [-24.245, 12.325, 21.176], [-15.433, 9.74, 21.176], [-17.785, 11.291, 21.176], [-20.138, 12.842, 21.176]]}, "notes_on_the_results": {"warnings": ["The ceramic's top, from which the height is taken, is at its highest Si, and 0.53 Å above the bare face's. Of the atoms in its outer 1 Å, 5 of 6 Si have risen by 0.21 to 0.60 Å, 3 of 12 Pd have risen by 0.18 to 0.31 Å and 5 of 12 Pd have sunk by 0.12 to 0.23 Å. The rest have kept their heights within 0.1 Å.", "The ceramic itself would cleave for less than the work of adhesion, at 3.51 J/m²."]}, "run_times": ["search of a film's placings with PET-MAD (128 atoms): 121 s on 16 vCPUs (AMD EPYC).", "r²SCAN+rVV10 relaxation of a slab, 5 runs (56 to 128 atoms): 80 to 1,092 s each on 16 vCPUs (AMD EPYC, Intel Xeon)."]}